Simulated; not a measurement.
{"formula": "AgPb2BrCl4", "space_group": "C2/m", "property": "refractive index and optical absorption", "method": {"name": "r²SCAN+rVV10 by independent particles, moved to HSE06's gap, without excitons, local fields, phonons or spin–orbit coupling", "program": "dft", "known_error": "In our tests on 54 crystals with direct gaps over 1.2 eV, it missed the refractive index measured below the gap by 3% on average, while Abbe numbers were about a quarter too high, and absorption near the edge was often only half the measured."}, "notes": ["If p, d or f levels of Pb form a band edge, spin–orbit coupling mixes them, which can brighten a weak or forbidden transition, though not one that parity forbids.", "The onsets share the error of HSE06's gap. In our tests on ten halides of Tl or Pb, HSE06 without spin–orbit coupling missed the measured gap by 0.3 eV on average, either way.", "In our tests on five halides of Tl or Pb, HSE06's gap with the coupling was 0.4 to 1.0 eV narrower than the measured one.", "Coordinates of k are in the reciprocal axes of the conventional cell.", "The remaining notes are on the crystal's structure and ground state.", "r²SCAN+rVV10 puts Cu's and Ag's filled d levels too high, so such a compound's gap is typically 1 to 2 eV too narrow, and can close.", "With spin–orbit coupling a gap in r²SCAN+rVV10 is usually too narrow, so it needn't be nearer the real one than the gap without."], "caution": "Some of these results are doubtful; see the notes after them.", "structure": {"cell": {"a": 12.643, "b": 4.143, "c": 8.323, "beta": 111.07}, "sites": [["Ag", "2a", 0, 0, 0], ["Pb", "4i", 0.1833, 0, 0.7108], ["Br", "2d", 0, 0.5, 0.5], ["Cl", "4i", 0.1679, 0, 0.3207], ["Cl", "4i", 0.3706, 0, 0.0513]], "relaxed_in": "r²SCAN+rVV10", "starting_structure": "a calculated one from the Alexandria database"}, "values": {"refractive_index_at_long_wavelengths": 2.21, "electronic_permittivity": 4.88, "refractive_index_at_589_nm": 2.3, "refractive_index_at_589_nm_by_polarisation": {"at 28° from c": 2.2, "at 49° from a": 2.33, "along b": 2.35}, "birefringence_at_long_wavelengths": 0.132, "birefringence_at_589_nm": 0.152, "abbe_number": 20, "onset_of_direct_absorption_at_1_per_μm_eV": 4.24, "onset_above_band_gap_eV": 0.39, "onset_of_direct_absorption_at_10_per_μm_eV": 4.53, "direct_absorption_at_589_nm_per_μm": 0, "efficiency_of_an_ideal_solar_cell_0.5_μm_thick_by_direct_absorption_percent": 0.0}, "ground_state": {"method": "r²SCAN+rVV10", "program": "dft", "energy_above_hull_meV_per_atom": 26, "magnetic_order": "none"}, "notes_on_the_results": {"notes": ["Every transition is moved up by 0.86 eV, which makes the least direct gap 4.05 eV, as in HSE06. The band gap in HSE06 is 3.86 eV, and without phonons nothing is absorbed between the two.", "The transition across r²SCAN+rVV10's least direct gap, at the zone-boundary point k = (1, 0, 0), is forbidden or nearly so: its Kane energy 2|p|²/m is under 0.01 eV. The first transition at that point whose mean Kane energy is 1 eV or more lies 0.54 eV higher.", "The polarisations' onsets lie close together: their spread, from where one reaches 1 per μm to where all do, is 0.05 eV.", "Up to 11 eV, the mean ε₂, smoothed by 0.1 eV, has a peak of 8.4 at 5.6 eV.", "Spin–orbit coupling, which is left out, narrows the least direct gap by 0.66 eV, and may move the onsets by as much. A solar cell's efficiency could be far from this one.", "The remaining notes are on the crystal's structure and ground state.", "The crystal's relaxation moved far from the starting structure."]}, "run_times": {"this_property": ["HSE06 single point with band energies (8 atoms, 30 k-points, bands at 9 k-points): 7 s on 16 vCPUs (AMD EPYC).", "r²SCAN+rVV10 single point with independent-particle optics (8 atoms, 108 k-points, 79 bands, k·p interpolation between the k-points): 34 s on 4 vCPUs (Intel Xeon).", "r²SCAN+rVV10 single point with independent-particle optics (8 atoms, 108 k-points, 1 k-point for the optics, 17 empty bands): 21 s on 4 vCPUs (Intel Xeon).", "Together these used 5.5 vCPU-minutes."]}}